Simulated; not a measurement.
{"material": "amorphous SiO₂/largely crystalline HfO₂ with an oxide layer of 75% Dy and 25% Gd", "family": "dipole layers between amorphous silica and largely crystalline hafnia", "design": {"dopant": "Gd", "codopant": "Dy", "share": 75}, "added_cations_1e14_per_cm2": {"Dy": 5.44, "Gd": 1.81}, "method": "Learned potentials made this structure. NEP89 quenched the two films, and PET-MAD relaxed them, and then, with every mass set to 25 u, melted the middle of the stack at 5000 K, held it at 3200 K for 4.5 ps, cooled it to 1400 K in 9 ps and then to 100 K, and relaxed it. r²SCAN in VASP at 420 eV (PAW, Γ point, dipole correction) then relaxed it for up to 12 steps, towards 0.12 eV/Å. Atoms tagged 0 stayed where the potentials put them, and those tagged 2 moved as one body. A threshold shift is the vacuum step of a blank, which is the same stack with a layer of HfO₂, less this stack's. The learned potential is poor for open 4f shells, so it melted Y in place of Dy, and only the DFT relaxation tells the two apart. There Dy is trivalent, with its 4f electrons held in the core, so their levels are left out of the gap. The learned potential is poor for open 4f shells, so it melted Y in place of Gd, and only the DFT relaxation tells the two apart. There Gd is trivalent, with its 4f electrons held in the core, so their levels are left out of the gap. Our DFT code has no PAW file of Eu, Gd or Yb with 4f in the core, so VASP calculated these cells. The undoped ones are our DFT code's.", "check_against_measurements": "This method missed its check: for six elements, differences between mean shifts were 0.32 V off, where 0.25 was allowed and predicting no change gives 0.44. That supports a large change's direction, and not its size. The other quantities are unchecked. Measured with Dy alone, in other stacks: about −0.25 V from a 1 nm cap, of which an unknown share reached the interface (Van Elshocht et al., Journal of Vacuum Science and Technology B 27, 209, 2009). Measured with Gd alone, in other stacks: about −0.35 V from a cap of unknown dose, though +0.11 V without the gate's silicon overlayer (Caraveo-Frescas et al., Applied Physics Letters, 2012).", "limits": "There is no silicon channel, gate metal or fixed charge, and the layer was put at the interface by hand. The potentials have no explicit long-range electrostatics. PET-MAD's energies favour large dipoles more than r²SCAN's do, so it probably exaggerates differences between layers. The slab's free faces can set its gap. The melt's height is fixed by an assumed volume for each oxide, which the added thickness mostly repeats.", "note": "This is one small glass. Its step scatters from glass to glass by 0.6 to 1.2 V, depending on the layer, so only the mean of many is a prediction. A state's shares are of its weight inside VASP's PAW spheres, and another division would give other shares.", "caution": "Some of these results are doubtful; see the notes after them.", "zero_of_the_shifts": "The blank only adds HfO₂ to HfO₂, which should shift nothing, yet its vacuum step lies 0.26 ± 0.05 V from that of the stack with no layer, for an unknown cause. So the zero of these shifts is unsure by about that much, and those from the blank were mostly more negative than the measured ones.", "threshold_shift_of_all_cells_V": {"mean": -0.451, "standard_error": 0.075, "cells": 128, "mean_from_the_stack_with_no_layer": -0.186}, "r2SCAN": {"vacuum_step_hafnia_less_silica_eV": -1.358, "slab_gap_eV": 4.004, "highest_filled_state_shares": {"O": 0.96, "Si": 0.0, "Hf": 0.0, "Dy": 0.03, "Gd": 0.0}, "lowest_empty_state_shares": {"O": 0.27, "Si": 0.0, "Hf": 0.64, "Dy": 0.07, "Gd": 0.02}, "threshold_shift_V": 0.068, "largest_force_left_eV_per_angstrom": 0.06, "dopants": {"Dy": {"effective_coordination_number": 4.91, "oxygen_bond_angstrom": 2.255, "share_of_its_oxygens_on_Si": 0.42, "share_of_its_oxygens_on_Hf": 0.65}, "Gd": {"effective_coordination_number": 5.29, "oxygen_bond_angstrom": 2.296, "share_of_its_oxygens_on_Si": 0.25, "share_of_its_oxygens_on_Hf": 0.92}}, "Si_O_Si_bridges": 41, "oxygens_on_one_Si": 14, "O_O_bonds": 0}, "structure_from_the_learned_potentials": {"cell_angstrom": [10.5, 10.5, 29.0], "elements": "O Si O Si O O O Si Si Si Si O O O O O O O Si O O O O O O O O Si Si O O O Si Si Si Si O O O O O Si O Si Si O O Si O O O Si Si Si O O Si O O O O O O O O O O Si Si O O Si O O O Hf Hf O O O O Hf Hf O O Hf O O O Hf Hf O Hf O O O O O O Hf Hf Hf O Hf Hf O O O O O O O O O Hf Hf Hf O O O O Hf Hf O O O Hf O O Hf O Hf Hf O Hf O O O O Hf O O O O O O O Dy O O Dy O O Dy O Dy O O Gd Gd Dy O Dy O", "tags": "00011100100010000111001100100010110000110000111000011111110011111011111012211122112222122111112111222211121111111112222122222211112121212212222211111111111111111111", "positions_angstrom": [[5.39, 8.342, 5.671], [2.246, 3.444, 5.755], [2.34, 6.485, 7.739], [3.858, 7.728, 10.929], [8.931, 5.282, 10.445], [6.118, 7.454, 14.697], [1.194, 2.421, 5.037], [0.856, 8.887, 6.253], [7.73, 4.359, 9.931], [4.861, 2.137, 6.369], [2.404, 6.354, 6.11], [0.125, 1.775, 7.362], [9.702, 9.523, 10.111], [1.341, 10.381, 5.816], [5.27, 7.155, 7.986], [6.27, 3.005, 6.381], [5.158, 4.375, 8.23], [3.816, 3.757, 10.251], [2.214, 1.273, 10.881], [4.107, 6.145, 11.226], [3.773, 2.955, 5.462], [7.704, 4.504, 8.265], [8.408, 9.122, 18.634], [2.296, 0.954, 16.521], [3.962, 6.274, 5.741], [1.108, 8.76, 7.851], [2.579, 7.946, 9.946], [6.443, 4.4, 7.234], [5.823, 9.786, 6.285], [7.312, 9.922, 5.696], [7.422, 0.196, 10.113], [1.628, 7.661, 5.515], [4.761, 4.674, 11.274], [7.03, 1.645, 10.641], [0.986, 2.712, 8.342], [5.941, 8.342, 8.842], [6.418, 5.698, 6.242], [5.719, 9.681, 7.913], [3.552, 0.408, 10.897], [3.71, 8.343, 12.43], [4.353, 1.982, 7.921], [0.433, 1.247, 5.859], [5.031, 0.62, 5.811], [8.786, 10.09, 6.248], [10.238, 9.853, 11.588], [5.182, 8.371, 10.254], [7.226, 9.419, 13.434], [1.553, 7.498, 8.752], [9.752, 8.802, 5.985], [9.444, 0.815, 5.397], [1.853, 4.984, 5.42], [1.008, 1.966, 16.137], [0.03, 5.133, 10.109], [7.588, 8.178, 14.451], [1.108, 0.173, 11.466], [2.316, 2.126, 12.271], [7.768, 0.419, 13.212], [5.726, 2.191, 9.94], [0.121, 3.906, 8.99], [8.699, 10.322, 7.864], [7.543, 8.277, 9.11], [6.33, 4.733, 10.749], [4.496, 4.062, 12.771], [0.401, 6.576, 9.418], [1.697, 1.88, 9.509], [2.088, 3.343, 7.354], [0.841, 4.811, 11.458], [8.354, 9.68, 9.277], [4.68, 3.054, 9.069], [8.116, 2.816, 10.376], [6.787, 1.405, 12.271], [5.295, 6.881, 6.385], [1.122, 0.53, 20.285], [7.848, 0.59, 23.959], [7.52, 9.34, 22.145], [6.276, 5.882, 19.538], [1.304, 9.567, 16.215], [0.453, 7.633, 20.211], [10.289, 0.595, 23.908], [4.991, 9.346, 21.949], [8.177, 8.811, 15.868], [4.404, 0.47, 16.466], [1.158, 4.09, 22.434], [2.597, 4.088, 23.96], [5.038, 7.594, 23.907], [8.994, 5.84, 23.534], [6.371, 4.771, 17.786], [7.848, 4.09, 23.963], [2.271, 2.34, 22.146], [7.492, 2.335, 19.54], [9.239, 7.554, 17.364], [2.783, 2.364, 19.143], [0.291, 7.465, 13.88], [3.273, 8.926, 16.421], [2.598, 0.589, 23.96], [9.212, 3.708, 19.412], [8.77, 7.249, 13.859], [4.274, 10.016, 18.944], [7.52, 2.341, 22.147], [3.742, 5.839, 23.535], [3.743, 9.338, 23.534], [6.408, 4.091, 22.435], [0.007, 5.938, 17.858], [10.181, 5.748, 19.843], [10.173, 9.638, 19.818], [2.27, 9.34, 22.146], [4.249, 5.659, 19.126], [9.249, 1.045, 19.551], [6.585, 4.353, 15.014], [1.024, 4.2, 20.304], [1.779, 9.027, 14.271], [6.282, 7.759, 20.344], [6.492, 0.552, 20.26], [7.83, 2.341, 17.578], [4.167, 1.26, 20.001], [1.157, 0.59, 22.435], [8.994, 2.34, 23.536], [10.289, 4.095, 23.904], [10.243, 2.347, 21.95], [8.347, 6.321, 19.122], [7.849, 7.59, 23.96], [1.158, 7.59, 22.432], [8.993, 9.34, 23.535], [2.598, 7.588, 23.958], [10.242, 9.349, 21.948], [10.241, 5.849, 21.949], [6.341, 9.312, 19.026], [0.452, 9.204, 18.009], [4.649, 2.438, 16.193], [6.213, 5.902, 16.089], [2.27, 5.838, 22.146], [0.467, 2.401, 19.564], [6.407, 7.59, 22.434], [5.375, 2.31, 18.932], [6.407, 0.589, 22.434], [6.67, 4.067, 20.362], [7.52, 5.839, 22.148], [10.289, 7.595, 23.905], [5.857, 7.568, 17.884], [3.743, 2.339, 23.536], [4.993, 2.346, 21.952], [5.038, 4.094, 23.907], [5.039, 0.591, 23.906], [4.991, 5.848, 21.95], [0.391, 2.692, 17.488], [6.203, 10.395, 17.2], [0.108, 8.452, 12.231], [3.742, 7.445, 18.068], [0.164, 7.876, 15.866], [8.226, 6.181, 16.38], [5.698, 2.648, 14.221], [9.206, 0.284, 12.472], [7.646, 1.254, 14.6], [3.107, 10.4, 12.944], [1.864, 6.214, 13.95], [8.876, 4.267, 17.296], [4.561, 0.398, 14.509], [1.29, 3.019, 14.977], [4.186, 3.802, 17.913], [8.262, 0.446, 16.578], [3.605, 7.473, 14.523], [10.475, 0.68, 15.823], [2.008, 4.078, 13.094], [4.116, 6.072, 16.262]]}, "structure_after_r2SCAN": {"cell_angstrom": [10.5, 10.5, 29.0], "elements": "O Si O Si O O O Si Si Si Si O O O O O O O Si O O O O O O O O Si Si O O O Si Si Si Si O O O O O Si O Si Si O O Si O O O Si Si Si O O Si O O O O O O O O O O Si Si O O Si O O O Hf Hf O O O O Hf Hf O O Hf O O O Hf Hf O Hf O O O O O O Hf Hf Hf O Hf Hf O O O O O O O O O Hf Hf Hf O O O O Hf Hf O O O Hf O O Hf O Hf Hf O Hf O O O O Hf O O O O O O O Dy O O Dy O O Dy O Dy O O Gd Gd Dy O Dy O", "tags": "00011100100010000111001100100010110000110000111000011111110011111011111012211122112222122111112111222211121111111112222122222211112121212212222211111111111111111111", "positions_angstrom": [[5.39, 8.342, 5.671], [2.246, 3.444, 5.755], [2.34, 6.485, 7.739], [3.87, 7.725, 10.921], [8.946, 5.291, 10.445], [6.223, 7.533, 14.609], [1.194, 2.421, 5.037], [0.856, 8.887, 6.253], [7.756, 4.366, 9.921], [4.861, 2.137, 6.369], [2.404, 6.354, 6.11], [0.125, 1.775, 7.362], [9.711, 9.519, 10.093], [1.341, 10.381, 5.816], [5.27, 7.155, 7.986], [6.27, 3.005, 6.381], [5.158, 4.375, 8.23], [3.84, 3.767, 10.258], [2.27, 1.282, 10.848], [4.119, 6.145, 11.25], [3.773, 2.955, 5.462], [7.704, 4.504, 8.265], [8.506, 9.233, 18.528], [2.432, 1.016, 16.444], [3.962, 6.274, 5.741], [1.108, 8.76, 7.851], [2.588, 7.933, 9.946], [6.443, 4.4, 7.234], [5.823, 9.786, 6.285], [7.312, 9.922, 5.696], [7.427, 0.196, 10.101], [1.628, 7.661, 5.515], [4.802, 4.682, 11.268], [7.063, 1.654, 10.614], [0.986, 2.712, 8.342], [5.941, 8.342, 8.842], [6.418, 5.698, 6.242], [5.719, 9.681, 7.913], [3.654, 0.488, 10.862], [3.761, 8.388, 12.397], [4.353, 1.982, 7.921], [0.433, 1.247, 5.859], [5.031, 0.62, 5.811], [8.786, 10.09, 6.248], [10.313, 9.872, 11.538], [5.196, 8.36, 10.251], [7.356, 9.482, 13.348], [1.553, 7.498, 8.752], [9.752, 8.802, 5.985], [9.444, 0.815, 5.397], [1.853, 4.984, 5.42], [1.157, 2.028, 16.039], [0.042, 5.14, 10.103], [7.701, 8.247, 14.371], [1.207, 0.129, 11.358], [2.32, 2.124, 12.247], [7.897, 0.488, 13.173], [5.756, 2.213, 9.931], [0.121, 3.906, 8.99], [8.699, 10.322, 7.864], [7.545, 8.272, 9.097], [6.358, 4.753, 10.736], [4.562, 4.056, 12.759], [0.398, 6.581, 9.406], [1.74, 1.906, 9.492], [2.088, 3.343, 7.354], [0.871, 4.837, 11.443], [8.358, 9.672, 9.273], [4.687, 3.052, 9.069], [8.15, 2.821, 10.339], [6.875, 1.448, 12.25], [5.295, 6.881, 6.385], [1.231, 0.64, 20.137], [8.013, 0.712, 23.79], [7.685, 9.462, 21.977], [6.397, 6.003, 19.417], [1.419, 9.646, 16.094], [0.603, 7.747, 20.055], [10.454, 0.717, 23.739], [5.156, 9.469, 21.781], [8.284, 8.901, 15.782], [4.53, 0.509, 16.409], [1.322, 4.212, 22.266], [2.762, 4.211, 23.792], [5.203, 7.717, 23.739], [9.159, 5.963, 23.366], [6.509, 4.9, 17.68], [8.013, 4.212, 23.794], [2.436, 2.462, 21.978], [7.615, 2.462, 19.428], [9.328, 7.658, 17.252], [2.902, 2.472, 19.012], [0.394, 7.494, 13.825], [3.381, 9.0, 16.319], [2.763, 0.712, 23.792], [9.336, 3.818, 19.298], [8.877, 7.29, 13.809], [4.406, 10.19, 18.785], [7.685, 2.464, 21.978], [3.907, 5.962, 23.367], [3.908, 9.461, 23.366], [6.572, 4.214, 22.267], [0.124, 6.041, 17.719], [10.317, 5.854, 19.69], [10.29, 9.75, 19.678], [2.435, 9.462, 21.977], [4.388, 5.769, 19.042], [9.361, 1.151, 19.391], [6.673, 4.43, 14.937], [1.157, 4.316, 20.144], [1.87, 9.064, 14.181], [6.455, 7.874, 20.209], [6.624, 0.67, 20.119], [7.912, 2.479, 17.481], [4.304, 1.416, 19.874], [1.322, 0.713, 22.266], [9.159, 2.463, 23.367], [10.454, 4.218, 23.736], [10.408, 2.47, 21.782], [8.481, 6.417, 18.979], [8.014, 7.712, 23.791], [1.323, 7.713, 22.264], [9.158, 9.462, 23.366], [2.763, 7.711, 23.79], [10.407, 9.472, 21.78], [10.406, 5.971, 21.78], [6.445, 9.434, 18.9], [0.516, 9.348, 17.863], [4.78, 2.463, 16.109], [6.318, 5.991, 15.981], [2.435, 5.961, 21.977], [0.572, 2.507, 19.441], [6.572, 7.713, 22.266], [5.503, 2.472, 18.84], [6.572, 0.712, 22.265], [6.815, 4.198, 20.224], [7.685, 5.962, 21.98], [10.454, 7.718, 23.736], [5.949, 7.688, 17.788], [3.908, 2.462, 23.368], [5.158, 2.468, 21.783], [5.203, 4.217, 23.738], [5.204, 0.714, 23.738], [5.156, 5.971, 21.782], [0.476, 2.716, 17.377], [6.347, 10.49, 17.099], [0.168, 8.476, 12.194], [3.852, 7.524, 17.971], [0.27, 7.969, 15.779], [8.305, 6.299, 16.28], [5.83, 2.681, 14.187], [9.333, 0.361, 12.422], [7.792, 1.319, 14.562], [3.235, 10.461, 12.911], [1.974, 6.26, 13.902], [8.931, 4.398, 17.198], [4.691, 0.414, 14.456], [1.477, 3.117, 14.924], [4.258, 3.926, 17.762], [8.475, 0.544, 16.586], [3.686, 7.533, 14.463], [10.649, 0.754, 15.639], [2.116, 4.114, 13.024], [4.23, 6.142, 16.209]]}, "notes_on_the_results": {"known_limit": "Where our DFT code holds a lanthanide's 4f shell in the core, it uses pslibrary's PAW files with an added f projector. That projector was set by agreement with VASP, so a repeat in VASP isn't wholly independent. "}, "run_times": ["melt and quench of 2 cells with the learned potential PET-MAD, 64 runs (164 atoms): 3,601 to 6,739 s each on 4 vCPUs (AMD EPYC).", "r²SCAN relaxation in VASP, 128 runs (164 atoms): 1,107 to 6,938 s each on 16 vCPUs (AMD EPYC, Intel Xeon).", "HSE06 single point in VASP, 4 runs (164 atoms): 1,391 to 2,169 s each on 16 vCPUs (AMD EPYC, Intel Xeon)."]}